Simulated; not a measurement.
{"formula": "Na2MoO4", "space_group": "Fd-3m", "property": "electronic permittivity and Born charges", "method": {"name": "HSE06 perturbation theory, with the ions held, on the structure from r²SCAN", "program": "dft", "known_error": "In our tests of HSE06 on 19 crystals without moments, the electronic permittivity was typically 2% from the measured one, and at worst 35% too low."}, "notes": ["The indices and the reflectance, at normal incidence, hold well below the gap and above the vibrations, and the polarisability is by Clausius and Mossotti's relation.", "Tensors have x along a and y in the plane of a and b, and a Born tensor is that of the atom at its site's listed position, with a row for each direction of the field.", "The structure's stability wasn't tested in HSE06.", "The remaining notes are on the crystal's structure and ground state.", "In a wide-gap oxide of Ti, V, Nb, Ta, Mo or W, the gap in r²SCAN is typically 0 to 15% below the measured edge of absorption, by our tests."], "values": {"electronic_permittivity": 2.75, "refractive_index": 1.66, "principal_refractive_indices": [1.657, 1.657, 1.657], "birefringence": 0.0, "reflectance_below_the_gap": 0.061, "electronic_polarisability_Å3_per_formula_unit": 8.19, "electronic_permittivity_tensor": [[2.75, 0, 0], [0, 2.75, 0], [0, 0, 2.75]], "born_charges_e": [{"site": "Na", "mean": 1.26, "tensor": [[1.26, -0.24, -0.24], [-0.24, 1.26, -0.24], [-0.24, -0.24, 1.26]]}, {"site": "Mo", "mean": 3.51}, {"site": "O", "mean": -1.51, "tensor": [[-1.51, -0.61, -0.61], [-0.61, -1.51, -0.61], [-0.61, -0.61, -1.51]]}]}, "measured": ["The measured refractive index is 1.714, for white light, by immersing grains in oils, on a powder (Swanson et al., NBS Monograph 25, Section 1, 1962).", "An index that is measured with visible or near-infrared light lies above its long-wavelength limit, and the more so the nearer the light is to the gap.", "Measured: refractive index 1.714."], "structure": {"origin_choice": 2, "cell": {"a": 9.067}, "sites": [["Na", "16c", 0, 0, 0], ["Mo", "8b", 0.375, 0.375, 0.375], ["O", "32e", 0.2621, 0.2621, 0.2621]], "relaxed_in": "r²SCAN", "starting_structure": "a measured one from the Crystallography Open Database"}, "ground_state": {"method": "r²SCAN", "program": "dft", "energy_above_hull_meV_per_atom": 0, "magnetic_order": "none"}, "run_times": {"this_property": ["HSE06 single point (14 atoms, 16 k-points): 7 s on 16 vCPUs (AMD EPYC).", "HSE06 DFPT permittivity and Born charges with their ground state (14 atoms, 16 k-points, further k-points of its own for the field's response): 25 s on 16 vCPUs (AMD EPYC).", "Together these used 8.5 vCPU-minutes."]}}